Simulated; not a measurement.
{"property": "binding energies and charge levels of a defect pair", "host": "rutile TiO₂", "formula": "TiO2", "space_group": "P4_2/mnm", "defect": "Ga on a site of Ti next to Ga on a site of Ti", "symbol": "Ga_Ti–Ga_Ti", "method": "The defects' values and the gaps are calculated by DFT, and not measured. The main ones are the hybrid HSE06's, with r²SCAN's beside them where those were obtained. The program is the DFT code, a plane-wave PAW code, at 420 eV, with one mean-value k-point in each supercell. In every functional the cell is held at r²SCAN's lattice, and the host's sites and the distances between them are r²SCAN's. At each charge r²SCAN relaxed many starts in the small cell (sites, bonds made or broken, spins and random moves), and the best of those in the main cell. HSE06 then relaxed the best few at the charges that might be stable, with further starts where a carrier might settle on one atom. Charged cells have Kumagai and Oba's correction (Phys. Rev. B 89, 195205), by our own code, with the static permittivity. Band edges are the perfect crystal's in the same functional, a hybrid's from a coarse mesh plus r²SCAN's change to a fine one, and they aren't shifted to the measured gap. As a check of the size, r²SCAN's lowest structures were relaxed again in the large cell. There is no spin–orbit coupling, dispersion term or vibrational energy. Each run's spin is collinear and fixed. Open shells with no net spin were tried only on dangling bonds in a covalent crystal, or where some moments had turned over by themselves. Holes on separate anions were mostly tried only with parallel spins, so their net spin is undecided.", "known_error": "Against 60 measured levels of pairs, most of them in Si and none a deep one in an oxide, this method's HSE06 missed by 0.09 eV on average and by at most 0.42, so close levels or spins may be in the wrong order, and 14 of the 60 came out metastable or at or beyond a band's edge. Against 18 measured binding energies HSE06 missed by 0.21 eV on average and by at most 0.74, nearly always binding too strongly. Other functionals' values weren't checked against measurements. Levels in wide-gap oxides and nitrides are probably less sure, since they move with the share of exact exchange. The large cell moved about 95% of r²SCAN's levels and bindings by 0.09 eV or less, though it tends to move a layered host's further. Searching 61 defects again, with three times the random moves, found a lower state in HSE06 for 5 of them, by 0.2 to 0.5 eV, and at 7 of 183 stable charges.", "definitions": "The two parts are nearest neighbours of their kinds of site, and an interstitial lies beside its partner or on an atom beside it. A binding energy is the separate parts' energy less the pair's, so it's positive where they attract. At a fixed charge the parts share it in the cheapest way that their counted states allow, which may leave a hole (h⁺) or an electron (e⁻) to the crystal. At a given Fermi level each has its own stable charge, and electrons come and go at that level. A neutral defect is the lowest of its neutral state and its charged ones with their carriers given to the crystal, at the band's edge or self-trapped. Each charge has the lowest sites, shape and spin that were found for it, so a level may join states on unlike sites. Levels are thermodynamic. Stable charges, structures and unlabelled values are HSE06's. A level at or just beyond an edge is of a localised state, and may lie inside the real gap, above all where HSE06's is too narrow. Another functional's values are for the same charges, from its own valence band, and may lie outside its own gap. They're left out where no such state was obtained in it, or its lowest isn't counted. A state isn't counted if a carrier has over 30% of its weight spread on the far half of the atoms, so shallow, hydrogen-like levels are missing, and such a donor or acceptor shows as charged across the gap. Nor is one in which the host breaks down at an extreme charge, by joining its anions with more holes than the parts bring or by further atoms leaving their sites, though most that have a milder charge's shape do count, as do most pairs with v_O at +2. Such states weren't searched in full. A state's energy is its cell's less the perfect cell's, with its electrons exchanged at the valence band's top and no reservoir for its atoms. Its nearest atoms are in Å from its middle. An atom's moment is the spin in its share of the cell, which can be a neighbour's dangling bond's. A small v is a vacancy.", "notes_with_values_in_HSE06_unless_they_name_another_method": ["Some of these results are doubtful; see the notes after them."], "band_gap_eV": {"HSE06": 3.38, "r2SCAN": 2.22}, "binding_energies": {"at_fixed_charge": [{"reaction": "Ga_Ti(0) + Ga_Ti(0) → Ga_Ti–Ga_Ti(0)", "binding_eV": {"HSE06": 0.29}}, {"reaction": "Ga_Ti(-1) + Ga_Ti(-1) → Ga_Ti–Ga_Ti(-2)", "binding_eV": {"HSE06": 0.14, "r2SCAN": 0.14, "r2SCAN_in_the_large_cell": 0.1}}], "by_fermi_level_in_HSE06": [{"fermi_level": "the host's own trapped hole's", "reaction": "Ga_Ti(+1) + Ga_Ti(+1) + 2 e⁻ → Ga_Ti–Ga_Ti(0)", "doubt": "Undecided, since in HSE06 it would move by +1.5 eV with the rearranged states that aren't counted.", "binding_eV": {"HSE06": 0.16}}, {"fermi_level": "mid-gap", "reaction": "Ga_Ti(-1) + Ga_Ti(-1) → Ga_Ti–Ga_Ti(-2)", "binding_eV": {"HSE06": 0.14}}, {"fermi_level": "the host's own trapped electron's", "reaction": "Ga_Ti(-1) + Ga_Ti(-1) → Ga_Ti–Ga_Ti(-2)", "binding_eV": {"HSE06": 0.14}}], "between_neutral_defects_in_HSE06": {"binding_eV": {"HSE06": 0.29}, "with_their_carriers_in_the_crystal": []}}, "stable_charges_in_HSE06": [0, -2], "charge_transition_levels": [{"transition": "(0/-2)", "above_valence_band_eV": {"HSE06": 0.37, "r2SCAN": -0.44, "r2SCAN_in_the_large_cell": -0.38}, "below_conduction_band_in_HSE06_eV": 3.01}], "levels_of_metastable_charges_between": [{"transition": "(0/-1)", "above_valence_band_eV": {"HSE06": 0.46}, "below_conduction_band_in_HSE06_eV": 2.93}, {"transition": "(-1/-2)", "above_valence_band_eV": {"HSE06": 0.28}, "below_conduction_band_in_HSE06_eV": 3.1}], "parts_alone": {"Ga_Ti": {"stable_charges_in_HSE06": [1, 0, -1], "charge_transition_levels": [{"transition": "(+1/0)", "above_valence_band_eV": {"HSE06": 0.26}, "below_conduction_band_in_HSE06_eV": 3.12}, {"transition": "(0/-1)", "above_valence_band_eV": {"HSE06": 0.29}, "below_conduction_band_in_HSE06_eV": 3.09}]}}, "states": [{"method": "HSE06", "charge": 0, "stable_for_fermi_levels_eV": [0.0, 0.37], "net_spin_μB": 0, "structure": "One Ga lies on a 6-fold site of Ti, with 6 O at 1.94 to 2.10 Å. One Ga lies on a 6-fold site of Ti, with 6 O at 1.93 to 2.11 Å. Those two atoms are 3.50 Å apart. Of the host's other atoms, these have drawn together: O–O from 2.78 to 1.45 Å. Of the host's other atoms, these have drawn apart: O–Ti from 1.95 to 3.02 Å.", "energy_eV": {"HSE06": -2556.963}, "of_which_Kumagai_Oba_correction_eV": 0, "nearest_atoms": ["Ga -1.19 1.07 -0.71", "Ga 1.19 -1.07 0.71", "O 2.09 -0.27 2.22", "O -1.97 1.90 -2.27", "O -2.08 2.02 0.74", "O -0.23 0.25 0.80", "O 2.15 -0.30 -0.81", "O -2.65 -0.29 -0.76", "O 0.25 -2.06 2.16", "O 0.27 2.46 -0.81", "O 2.52 -2.60 0.66", "O -0.26 -0.52 -1.71", "O 0.04 -1.71 -0.94"], "next_state_found": {"method": "HSE06", "higher_by_eV": {"HSE06": 0.08}, "net_spin_μB": 0, "structure": "One Ga lies on a 6-fold site of Ti, with 6 O at 1.95 to 2.05 Å. One Ga lies on a 6-fold site of Ti, with 6 O at 1.93 to 2.25 Å. Those two atoms are 2.92 Å apart. Of the host's other atoms, these have drawn together: O–O from 2.78 to 1.44 Å. Of the host's other atoms, these have drawn apart: O–Ti from 1.95 to 3.04 Å."}}, {"method": "HSE06", "charge": -1, "stable_for_fermi_levels_eV": null, "net_spin_μB": 1, "structure": "One Ga lies on a 6-fold site of Ti, with 6 O at 1.93 to 2.04 Å. One Ga lies on a 6-fold site of Ti, with 6 O at 1.93 to 2.04 Å. Those two atoms are 3.03 Å apart. Its largest moments, in μB, are 0.90 on O.", "energy_eV": {"HSE06": -2556.504}, "of_which_Kumagai_Oba_correction_eV": 0.071}, {"method": "HSE06", "charge": -2, "stable_for_fermi_levels_eV": [0.37, 3.38], "net_spin_μB": 0, "structure": "One Ga lies on a 6-fold site of Ti, with 6 O at 1.96 to 2.01 Å. One Ga lies on a 6-fold site of Ti, with 6 O at 1.96 to 2.01 Å. Those two atoms are 2.94 Å apart.", "energy_eV": {"HSE06": -2556.219}, "of_which_Kumagai_Oba_correction_eV": 0.055, "nearest_atoms": ["Ga 0.00 0.00 -1.47", "Ga 0.00 0.00 1.47", "O 0.91 -0.91 0.00", "O -0.91 0.91 0.00", "O -0.91 0.91 -2.98", "O 0.91 -0.91 2.98", "O 0.91 -0.91 -2.98", "O -0.91 0.91 2.98", "O -1.42 -1.42 1.48", "O 1.42 1.42 -1.48", "O -1.42 -1.42 -1.48", "O 1.42 1.42 1.48"], "next_state_found": {"method": "HSE06", "higher_by_eV": {"HSE06": 0.19}, "net_spin_μB": 0, "structure": "One Ga lies on a 6-fold site of Ti, with 6 O at 1.97 to 2.01 Å. One Ga lies on a 6-fold site of Ti, with 6 O at 1.97 to 2.00 Å. Those two atoms are 3.56 Å apart."}}], "search": {"charges_tried": [-4, -3, -2, -1, 0, 1, 2], "r2SCAN_relaxations_in_the_small_cell": 425, "r2SCAN_relaxations_in_the_main_cell": 26, "HSE06_relaxations": 30}, "host_crystal": {"lattice": "relaxed in r²SCAN", "primitive_cell_Å": ["0.0000 0.0000 2.9535", "4.5969 0.0000 0.0000", "0.0000 4.5969 0.0000"], "atoms_Å": ["Ti 0.0000 0.0000 0.0000", "Ti 2.2985 2.2985 1.4767", "O 1.4004 1.4004 0.0000", "O 3.1965 3.1965 0.0000", "O 0.8980 3.6989 1.4767", "O 3.6989 0.8980 1.4767"], "static_permittivity_in_r2SCAN_xx_yy_zz": ["taken as 300, since a polar vibration is very soft", "taken as 300, since a polar vibration is very soft", "taken as 300, since a polar vibration is very soft"], "supercells": {"small": {"atoms": 78, "nearest_image_Å": 9.7}, "main": {"atoms": 144, "nearest_image_Å": 12.8, "matrix": [[3, 0, 2], [-3, 2, 0], [-3, 0, 2]], "k_point": [0.23, -0.23, 0.25]}, "large": {"atoms": 324, "nearest_image_Å": 16.4}}}, "notes_on_the_results": {"notes_with_values_in_HSE06_unless_they_name_another_method": ["This host has a very soft polar vibration, so its defects' energies depend more than most on the cell and the lattice.", "In HSE06, for Fermi levels from 0.00 to 0.66 eV, the atoms of Ga_Ti–Ga_Ti are lowest at the charge +2, by up to 1.90 eV, with an atom on or near another's site. That is taken as another defect and isn't counted, so the charges that are given as stable there are only metastable. There: One O lies 0.92 Å from a 6-fold site of Ti, with 2 O at 1.40 to 1.42 Å and 1 Ga at 2.22 Å. One Ga lies on a 6-fold site of Ti, with 6 O at 1.88 to 2.05 Å. One Ga lies between the sites, with 5 O at 1.79 to 2.22 Å. A 3-fold site of O is empty, 1.83 Å from the O, 4.62 Å from the Ga and 2.88 Å from the Ga.", "Ga_Ti–Ga_Ti(+1) has a state in which atoms of the host have joined or left their sites to take the further holes, which isn't counted. It would lie under the less positive charges for a Fermi level below 0.43 eV.", "In HSE06 the host traps a hole by itself, 0.20 eV from the band's edge, so a further one that a defect holds no more than 0.05 eV deeper isn't counted.", "In HSE06 the host traps an electron by itself, 0.10 eV from the band's edge, so a further one that a defect holds no more than 0.05 eV deeper isn't counted."]}, "run_times": ["search of many r²SCAN relaxations, four at a time, in the small cell, 8 runs (78 atoms): 664 to 1,678 s each on 16 vCPUs (AMD EPYC).", "r²SCAN relaxation, in the main cell, 27 runs: 44 to 353 s each on 8 vCPUs (AMD EPYC).", "HSE06 band edges, in the primitive cell (6 atoms): 9 s on 32 vCPUs (AMD EPYC).", "r²SCAN band edges, in the primitive cell, 2 runs (6 atoms): 6 to 11 s each on 32 vCPUs (AMD EPYC).", "HSE06 relaxation, in the main cell, 31 runs: 6 to 28 s each on one H100.", "r²SCAN relaxation, in the large cell: 66 s on 32 vCPUs (AMD EPYC).", "r²SCAN relaxation, in the large cell, 2 runs: 8 to 9 s each on one H100."]}